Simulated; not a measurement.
{"material": "amorphous Zr₀.₆Mg₀.₄O₁.₆ on Si", "family": "amorphous insulators on silicon, germanium and other cubic channels", "design": {"channel": "Si", "host": "Zr", "guest": "Mg", "share": 0.4, "nitrogen": 0}, "what": "one periodic stack of partly crystallised Zr₀.₆Mg₀.₄O₁.₆ and Si(001), with two interfaces", "formula": "Mg18Zr27O88Si88", "method": "A stack is periodic, with two abrupt interfaces on Si(001), and has no native oxide, interlayer, hydrogen or fixed charge. The insulator has just enough extra anions to take the electrons of the faces' cut bonds. The insulator was melted and quenched between the faces by the learned potential PET-MAD, with every mass set to 25 u, under restraints that keep the channel whole, its back bonds free of anions, the anions apart and the film unpolarised. Then r²SCAN relaxed it for up to about eight steps at one k-point, with the channel's inner planes held, and lined up the two sides by the potentials at their atoms. The insulator's edges are medians over 6 cells of the glass alone, which PET-MAD quenched and r²SCAN relaxed. They are from PBE0 with 1/ε∞ of exact exchange, in one snapshot of PET-MAD's zero-point and 300 K vibrations. The channel's edges are HSE06's at r²SCAN's lattice, with the valence edge raised as spin–orbit coupling raises r²SCAN's. The code is our DFT code, but for the channel's lattice and spin–orbit shift and the glass's ε∞, which are VASP's.", "check_against_measurements": {"summary": "This method failed its check, against internal photoemission from one group on 12 channels and photoemission from seven groups on silicon. Between channels, a change in the insulator's conduction edge over the channel's valence edge was 0.68 eV off (root mean square), where 0.5 was allowed and predicting no change gives 0.70. A change of insulator was 0.69 eV off for electrons, against 0.64, and 0.87 for holes, against 0.92. Without silica, both were about twice as far off as predicting no change. Against internal photoemission, the conduction edges of insulators other than silica lay 0.5 eV too low on silicon, on average, and 0.5 eV too high on germanium. Barriers for holes were 0.7 eV too high on average, and Al₂O₃'s and HfO₂'s on silicon 0.9 to 2.3 eV too high. Nine of the alloy channels weren't compared, SiGe among them. The channel's gap, which the barrier for electrons subtracts, is unchecked, as are the density, the permittivity and the bonds.", "properties": {}}, "caveats": ["The potential feels no long-range field, and it sets where the ions near the interface end up, and so the interface's dipole. Melting eight pairs again in r²SCAN moved their mean barriers by up to 0.7 eV, and the standard errors leave that out.", "A stack has a gap if r²SCAN gives it over 0.3 eV at its one k-point. The others are averaged in, and the mean is unsound if they are the majority.", "By our own rule, a cell is partly crystallised if its cations' strongest Bragg peak is over half a perfect crystal's. Glassy ones have 0.15 to 0.4 of it, and some lie between.", "The hybrid's gaps of these glasses can miss those of real films by about 2 eV either way. Silica's is 9.9 eV against a measured 8.9 (Afanas'ev and Stesmans, 2000)."], "why_null": "On silicon, melts by this potential put the conduction edges of Al₂O₃, AlN and ZrO₂ 0.9 to 1.7 eV below those from internal photoemission, so such melts' barriers are left null where the cations are mostly Al or mostly Zr.", "against_photoemission": "This very pair wasn't compared. In the check's ZrO₂ on Si, the insulator's conduction edge over the channel's valence edge is 0.57 eV below the median of 3 series of measurements (whose values span 1.0 eV), and the barrier for holes is 0.30 eV above the median of 3 series of measurements (whose values span 0.6 eV). This design may miss by another amount.", "this_stack": {"electron_barrier_ev": null, "hole_barrier_ev": null, "r2scan_gap_at_one_k_point_ev": 0.985}, "mean_of_all_stacks": {"electron_barrier_ev": null, "hole_barrier_ev": null, "percent_with_a_gap": 100.0}, "partly_crystallised": true, "strongest_bragg_peak_of_the_cations": 0.511, "mean_atom_of_the_channel_faces": {"bonds_to_insulator_anions": 2.0, "bonds_to_insulator_cations": 0.062, "bonds_along_the_face": 0.0, "share_with_under_four_bonds": 0.0}, "largest_force_left_ev_angstrom": 0.123, "quench_ps": 13.8, "structure_from_learned_potential": {"lattice_angstrom": [[10.88, 0.0, 0.0], [0.0, 10.88, 0.0], [0.0, 0.0, 29.863]], "sites_fractional": [["Si", 0.019, 0.0213, 0.4573], ["Si", 0.2289, 0.2258, 0.4644], ["Si", 0.9881, 0.4822, 0.4597], ["Si", 0.2759, 0.7681, 0.4567], ["Si", 0.4731, 0.9843, 0.457], ["Si", 0.7845, 0.2746, 0.4551], ["Si", 0.517, 0.5196, 0.4503], ["Si", 0.7183, 0.7282, 0.4625], ["Si", 0.1284, 0.3726, 0.4143], ["Si", 0.3691, 0.128, 0.4128], ["Si", 0.1268, 0.8755, 0.413], ["Si", 0.3795, 0.6324, 0.4073], ["Si", 0.6324, 0.3751, 0.4101], ["Si", 0.8835, 0.1287, 0.4095], ["Si", 0.6226, 0.8755, 0.4138], ["Si", 0.8746, 0.6278, 0.416], ["Si", 0.0063, 0.2535, 0.3643], ["Si", 0.2494, 0.0005, 0.3654], ["Si", 0.999, 0.75, 0.3674], ["Si", 0.2496, 0.4998, 0.3663], ["Si", 0.5007, 0.2498, 0.3664], ["Si", 0.7504, 0.0011, 0.3669], ["Si", 0.5039, 0.7565, 0.3633], ["Si", 0.7546, 0.5042, 0.3654], ["Si", 0.125, 0.125, 0.3188], ["Si", 0.375, 0.375, 0.3188], ["Si", 0.125, 0.625, 0.3188], ["Si", 0.375, 0.875, 0.3188], ["Si", 0.625, 0.125, 0.3188], ["Si", 0.875, 0.375, 0.3188], ["Si", 0.625, 0.625, 0.3188], ["Si", 0.875, 0.875, 0.3188], ["Si", 0.0, 0.0, 0.2732], ["Si", 0.25, 0.25, 0.2732], ["Si", 0.0, 0.5, 0.2732], ["Si", 0.25, 0.75, 0.2732], ["Si", 0.5, 0.0, 0.2732], ["Si", 0.75, 0.25, 0.2732], ["Si", 0.5, 0.5, 0.2732], ["Si", 0.75, 0.75, 0.2732], ["Si", 0.125, 0.375, 0.2277], ["Si", 0.375, 0.125, 0.2277], ["Si", 0.125, 0.875, 0.2277], ["Si", 0.375, 0.625, 0.2277], ["Si", 0.625, 0.375, 0.2277], ["Si", 0.875, 0.125, 0.2277], ["Si", 0.625, 0.875, 0.2277], ["Si", 0.875, 0.625, 0.2277], ["Si", 0.0, 0.25, 0.1822], ["Si", 0.25, 0.0, 0.1822], ["Si", 0.0, 0.75, 0.1822], ["Si", 0.25, 0.5, 0.1822], ["Si", 0.5, 0.25, 0.1822], ["Si", 0.75, 0.0, 0.1822], ["Si", 0.5, 0.75, 0.1822], ["Si", 0.75, 0.5, 0.1822], ["Si", 0.125, 0.125, 0.1366], ["Si", 0.375, 0.375, 0.1366], ["Si", 0.125, 0.625, 0.1366], ["Si", 0.375, 0.875, 0.1366], ["Si", 0.625, 0.125, 0.1366], ["Si", 0.875, 0.375, 0.1366], ["Si", 0.625, 0.625, 0.1366], ["Si", 0.875, 0.875, 0.1366], ["Si", 0.9977, 0.0005, 0.091], ["Si", 0.2542, 0.2491, 0.0914], ["Si", 0.9963, 0.499, 0.0901], ["Si", 0.2525, 0.7491, 0.0908], ["Si", 0.4948, 0.0032, 0.0914], ["Si", 0.7479, 0.2575, 0.0908], ["Si", 0.5004, 0.4984, 0.0901], ["Si", 0.7537, 0.7482, 0.0904], ["Si", 0.1291, 0.3738, 0.0476], ["Si", 0.3762, 0.1291, 0.0425], ["Si", 0.1238, 0.8731, 0.0465], ["Si", 0.3775, 0.6233, 0.0445], ["Si", 0.6284, 0.3821, 0.0419], ["Si", 0.875, 0.1338, 0.0472], ["Si", 0.6237, 0.8783, 0.0494], ["Si", 0.8704, 0.6187, 0.0414], ["Si", 0.0233, 0.2343, 0.0024], ["Si", 0.2277, 0.0169, 0.0019], ["Si", 0.0235, 0.7233, 0.0021], ["Si", 0.231, 0.5149, 0.0011], ["Si", 0.5227, 0.2388, 0.9976], ["Si", 0.7249, 0.0282, 0.0073], ["Si", 0.5202, 0.7392, 0.0031], ["Si", 0.723, 0.5261, 0.9896], ["O", 0.7976, 0.73, 0.8849], ["Zr", 0.6725, 0.8089, 0.5755], ["O", 0.5807, 0.1197, 0.6186], ["O", 0.7764, 0.9758, 0.9611], ["O", 0.0001, 0.3469, 0.682], ["O", 0.4628, 0.8107, 0.9611], ["O", 0.1176, 0.1212, 0.6976], ["O", 0.3712, 0.8935, 0.679], ["Zr", 0.39, 0.8826, 0.9061], ["O", 0.1523, 0.8632, 0.7409], ["O", 0.8073, 0.3827, 0.7608], ["O", 0.8821, 0.3787, 0.4719], ["Zr", 0.7664, 0.2711, 0.8187], ["O", 0.8639, 0.7766, 0.6037], ["Zr", 0.6187, 0.334, 0.6278], ["O", 0.9894, 0.3011, 0.9555], ["O", 0.2558, 0.7509, 0.8936], ["Zr", 0.4374, 0.9978, 0.6293], ["O", 0.1517, 0.2875, 0.7683], ["Zr", 0.2051, 0.1873, 0.8287], ["Mg", 0.4342, 0.4806, 0.7092], ["O", 0.5235, 0.0516, 0.5023], ["O", 0.4731, 0.4314, 0.6461], ["Zr", 0.4322, 0.6026, 0.6169], ["O", 0.6823, 0.4509, 0.8341], ["Zr", 0.7394, 0.0599, 0.6559], ["O", 0.2761, 0.2566, 0.516], ["Mg", 0.1998, 0.1702, 0.5669], ["Zr", 0.8313, 0.5595, 0.8614], ["Zr", 0.0424, 0.3554, 0.8938], ["O", 0.6679, 0.8772, 0.6441], ["Zr", 0.635, 0.1312, 0.5442], ["Zr", 0.2907, 0.8551, 0.5538], ["O", 0.6357, 0.2498, 0.6897], ["O", 0.0399, 0.1687, 0.8667], ["Mg", 0.4514, 0.6854, 0.8106], ["O", 0.1059, 0.8595, 0.5722], ["O", 0.6758, 0.2245, 0.8757], ["O", 0.5867, 0.2256, 0.7891], ["O", 0.24, 0.7181, 0.5071], ["O", 0.6224, 0.6383, 0.9868], ["Zr", 0.2314, 0.2797, 0.7012], ["O", 0.2293, 0.4634, 0.6865], ["O", 0.5004, 0.7954, 0.8606], ["O", 0.434, 0.4606, 0.4874], ["O", 0.4758, 0.453, 0.8742], ["O", 0.883, 0.618, 0.8015], ["Mg", 0.1775, 0.5741, 0.5442], ["O", 0.8097, 0.2282, 0.6278], ["O", 0.7928, 0.9749, 0.8739], ["Mg", 0.5067, 0.8066, 0.7136], ["O", 0.5749, 0.4792, 0.7504], ["O", 0.3664, 0.1385, 0.6798], ["Zr", 0.5024, 0.1593, 0.7283], ["Mg", 0.0086, 0.1493, 0.7503], ["O", 0.8587, 0.142, 0.707], ["O", 0.865, 0.124, 0.7957], ["Zr", 0.728, 0.5768, 0.7576], ["O", 0.2642, 0.9743, 0.9513], ["O", 0.3648, 0.5278, 0.7938], ["O", 0.3919, 0.3191, 0.7378], ["Zr", 0.494, 0.4018, 0.8067], ["O", 0.9519, 0.9658, 0.501], ["Mg", 0.7647, 0.9926, 0.7567], ["O", 0.4098, 0.6503, 0.6843], ["Mg", 0.24, 0.9035, 0.7985], ["O", 0.8864, 0.6158, 0.7129], ["O", 0.6407, 0.6871, 0.8032], ["O", 0.3894, 0.2514, 0.8391], ["O", 0.7452, 0.4797, 0.9382], ["O", 0.374, 0.0664, 0.7697], ["O", 0.0289, 0.9294, 0.8974], ["Mg", 0.2041, 0.4321, 0.6194], ["O", 0.3012, 0.0283, 0.5859], ["O", 0.6208, 0.0146, 0.7123], ["O", 0.3069, 0.006, 0.8517], ["Mg", 0.8621, 0.8685, 0.9237], ["Zr", 0.6814, 0.8365, 0.8414], ["Mg", 0.6254, 0.3818, 0.9037], ["Zr", 0.2444, 0.7112, 0.7158], ["O", 0.4884, 0.302, 0.9489], ["O", 0.8518, 0.8685, 0.7979], ["O", 0.1269, 0.1163, 0.4768], ["O", 0.6195, 0.9793, 0.8032], ["O", 0.6165, 0.6192, 0.4706], ["O", 0.2604, 0.4563, 0.952], ["Zr", 0.0021, 0.1748, 0.6417], ["Zr", 0.0828, 0.7397, 0.8888], ["O", 0.0563, 0.529, 0.5029], ["O", 0.7429, 0.2063, 0.5011], ["O", 0.3723, 0.7859, 0.7649], ["O", 0.7364, 0.4534, 0.6556], ["O", 0.1868, 0.3885, 0.8515], ["Zr", 0.9862, 0.7539, 0.7594], ["Zr", 0.3453, 0.3561, 0.9054], ["O", 0.3689, 0.8833, 0.4794], ["O", 0.9152, 0.0053, 0.6373], ["O", 0.2288, 0.217, 0.9063], ["O", 0.0918, 0.7138, 0.6768], ["Mg", 0.1926, 0.4695, 0.7903], ["O", 0.6275, 0.1325, 0.984], ["Zr", 0.9446, 0.9581, 0.568], ["O", 0.5613, 0.2992, 0.563], ["Mg", 0.0556, 0.7256, 0.6127], ["O", 0.8743, 0.8667, 0.7149], ["O", 0.6607, 0.7071, 0.7126], ["O", 0.893, 0.3685, 0.8571], ["Mg", 0.2526, 0.0012, 0.712], ["O", 0.9833, 0.7627, 0.9522], ["O", 0.1308, 0.6225, 0.9914], ["Mg", 0.1306, 0.0702, 0.9188], ["Zr", 0.8176, 0.3332, 0.6969], ["O", 0.4905, 0.8832, 0.577], ["O", 0.7488, 0.9965, 0.5694], ["O", 0.1799, 0.2587, 0.6271], ["Mg", 0.6851, 0.078, 0.914], ["O", 0.5951, 0.6494, 0.5955], ["O", 0.0108, 0.5585, 0.8883], ["O", 0.1131, 0.1155, 0.987], ["O", 0.1083, 0.0499, 0.796], ["Mg", 0.4081, 0.3677, 0.5371], ["Zr", 0.4844, 0.0817, 0.8314], ["Zr", 0.8026, 0.7541, 0.672], ["O", 0.3015, 0.7278, 0.5981], ["O", 0.0703, 0.8084, 0.8244], ["Mg", 0.0436, 0.5336, 0.678], ["O", 0.0841, 0.5527, 0.6062], ["O", 0.5219, 0.0205, 0.8943], ["Zr", 0.9588, 0.9874, 0.8364], ["O", 0.3246, 0.488, 0.5761], ["O", 0.1288, 0.6167, 0.7584], ["O", 0.0312, 0.1208, 0.5765], ["O", 0.7358, 0.7828, 0.5129]]}, "structure_after_r2scan": {"lattice_angstrom": [[10.88, 0.0, 0.0], [0.0, 10.88, 0.0], [0.0, 0.0, 29.863]], "sites_fractional": [["Si", 0.0176, 0.0186, 0.4549], ["Si", 0.2278, 0.223, 0.4622], ["Si", 0.987, 0.4804, 0.4575], ["Si", 0.2755, 0.7668, 0.4544], ["Si", 0.4721, 0.9824, 0.455], ["Si", 0.7839, 0.2732, 0.4529], ["Si", 0.5153, 0.5173, 0.4487], ["Si", 0.7164, 0.7256, 0.4605], ["Si", 0.1283, 0.3716, 0.4136], ["Si", 0.3693, 0.1273, 0.4118], ["Si", 0.1253, 0.8726, 0.4119], ["Si", 0.3785, 0.6305, 0.4062], ["Si", 0.631, 0.373, 0.4095], ["Si", 0.8821, 0.1271, 0.4083], ["Si", 0.6223, 0.8742, 0.4132], ["Si", 0.8737, 0.6274, 0.4155], ["Si", 0.006, 0.2527, 0.3637], ["Si", 0.2485, 0.9992, 0.3648], ["Si", 0.9974, 0.7482, 0.3664], ["Si", 0.2486, 0.4984, 0.3654], ["Si", 0.5004, 0.2493, 0.3655], ["Si", 0.7494, 0.9998, 0.366], ["Si", 0.5031, 0.7555, 0.3628], ["Si", 0.7537, 0.5032, 0.3651], ["Si", 0.125, 0.125, 0.3188], ["Si", 0.375, 0.375, 0.3188], ["Si", 0.125, 0.625, 0.3188], ["Si", 0.375, 0.875, 0.3188], ["Si", 0.625, 0.125, 0.3188], ["Si", 0.875, 0.375, 0.3188], ["Si", 0.625, 0.625, 0.3188], ["Si", 0.875, 0.875, 0.3188], ["Si", 0.0, 0.0, 0.2732], ["Si", 0.25, 0.25, 0.2732], ["Si", 0.0, 0.5, 0.2732], ["Si", 0.25, 0.75, 0.2732], ["Si", 0.5, 0.0, 0.2732], ["Si", 0.75, 0.25, 0.2732], ["Si", 0.5, 0.5, 0.2732], ["Si", 0.75, 0.75, 0.2732], ["Si", 0.125, 0.375, 0.2277], ["Si", 0.375, 0.125, 0.2277], ["Si", 0.125, 0.875, 0.2277], ["Si", 0.375, 0.625, 0.2277], ["Si", 0.625, 0.375, 0.2277], ["Si", 0.875, 0.125, 0.2277], ["Si", 0.625, 0.875, 0.2277], ["Si", 0.875, 0.625, 0.2277], ["Si", 0.0, 0.25, 0.1822], ["Si", 0.25, 0.0, 0.1822], ["Si", 0.0, 0.75, 0.1822], ["Si", 0.25, 0.5, 0.1822], ["Si", 0.5, 0.25, 0.1822], ["Si", 0.75, 0.0, 0.1822], ["Si", 0.5, 0.75, 0.1822], ["Si", 0.75, 0.5, 0.1822], ["Si", 0.125, 0.125, 0.1366], ["Si", 0.375, 0.375, 0.1366], ["Si", 0.125, 0.625, 0.1366], ["Si", 0.375, 0.875, 0.1366], ["Si", 0.625, 0.125, 0.1366], ["Si", 0.875, 0.375, 0.1366], ["Si", 0.625, 0.625, 0.1366], ["Si", 0.875, 0.875, 0.1366], ["Si", 0.9982, 0.9995, 0.0908], ["Si", 0.2534, 0.2492, 0.091], ["Si", 0.9962, 0.4986, 0.0898], ["Si", 0.2527, 0.7477, 0.0903], ["Si", 0.4953, 0.0023, 0.091], ["Si", 0.7482, 0.2566, 0.0904], ["Si", 0.5003, 0.4986, 0.0895], ["Si", 0.7532, 0.7478, 0.09], ["Si", 0.1273, 0.3727, 0.0465], ["Si", 0.3748, 0.1276, 0.0419], ["Si", 0.1231, 0.8708, 0.0455], ["Si", 0.3764, 0.6216, 0.0429], ["Si", 0.6279, 0.3811, 0.0409], ["Si", 0.8736, 0.1311, 0.0464], ["Si", 0.6224, 0.8763, 0.0482], ["Si", 0.8697, 0.6173, 0.0404], ["Si", 0.0214, 0.2316, 0.0019], ["Si", 0.2264, 0.0148, 0.0011], ["Si", 0.0238, 0.7203, 0.0011], ["Si", 0.2289, 0.5122, 0.9993], ["Si", 0.5215, 0.2366, 0.9972], ["Si", 0.7236, 0.0261, 0.0061], ["Si", 0.5202, 0.7367, 0.0016], ["Si", 0.7219, 0.5247, 0.9884], ["O", 0.7922, 0.7256, 0.8833], ["Zr", 0.6706, 0.8005, 0.5741], ["O", 0.5796, 0.113, 0.6159], ["O", 0.7735, 0.974, 0.9593], ["O", 0.9985, 0.34, 0.68], ["O", 0.4634, 0.8067, 0.9588], ["O", 0.1175, 0.1123, 0.6962], ["O", 0.3707, 0.8856, 0.6773], ["Zr", 0.3869, 0.8801, 0.9052], ["O", 0.1461, 0.8545, 0.7398], ["O", 0.8045, 0.3766, 0.7594], ["O", 0.8795, 0.3786, 0.4697], ["Zr", 0.7652, 0.2671, 0.8176], ["O", 0.8582, 0.7647, 0.6032], ["Zr", 0.6191, 0.3286, 0.6256], ["O", 0.9856, 0.294, 0.954], ["O", 0.254, 0.7492, 0.8896], ["Zr", 0.4368, 0.9907, 0.6278], ["O", 0.1515, 0.2782, 0.7666], ["Zr", 0.1999, 0.1798, 0.8279], ["Mg", 0.4315, 0.4721, 0.7076], ["O", 0.5223, 0.0484, 0.5007], ["O", 0.4734, 0.4248, 0.6444], ["Zr", 0.4284, 0.5949, 0.6156], ["O", 0.68, 0.4483, 0.8323], ["Zr", 0.7386, 0.0536, 0.6536], ["O", 0.2746, 0.2514, 0.5141], ["Mg", 0.1989, 0.1625, 0.5654], ["Zr", 0.8273, 0.5539, 0.8617], ["Zr", 0.0405, 0.3515, 0.8929], ["O", 0.6652, 0.8712, 0.6422], ["Zr", 0.6364, 0.1261, 0.5421], ["Zr", 0.2887, 0.8476, 0.5527], ["O", 0.6348, 0.2445, 0.6874], ["O", 0.0349, 0.1632, 0.8652], ["Mg", 0.4447, 0.6784, 0.81], ["O", 0.1014, 0.851, 0.57], ["O", 0.6738, 0.2223, 0.8745], ["O", 0.5847, 0.2192, 0.7876], ["O", 0.2402, 0.7146, 0.5046], ["O", 0.6226, 0.6376, 0.9836], ["Zr", 0.2307, 0.2702, 0.6994], ["O", 0.2277, 0.4533, 0.6845], ["O", 0.4944, 0.7926, 0.8584], ["O", 0.4305, 0.4585, 0.4855], ["O", 0.4714, 0.4455, 0.872], ["O", 0.8771, 0.6126, 0.8011], ["Mg", 0.1771, 0.5693, 0.5428], ["O", 0.8088, 0.2211, 0.6255], ["O", 0.7874, 0.9704, 0.8722], ["Mg", 0.499, 0.7932, 0.7131], ["O", 0.5717, 0.4714, 0.7491], ["O", 0.3673, 0.1311, 0.6777], ["Zr", 0.5029, 0.1539, 0.7264], ["Mg", 0.0076, 0.1418, 0.7489], ["O", 0.8608, 0.1374, 0.7043], ["O", 0.8615, 0.1191, 0.7938], ["Zr", 0.7234, 0.5703, 0.7572], ["O", 0.2612, 0.9712, 0.9501], ["O", 0.3604, 0.5195, 0.7909], ["O", 0.3905, 0.3115, 0.7362], ["Zr", 0.4892, 0.3938, 0.8048], ["O", 0.9507, 0.9627, 0.4987], ["Mg", 0.7623, 0.986, 0.7552], ["O", 0.4026, 0.6416, 0.683], ["Mg", 0.2314, 0.8924, 0.7985], ["O", 0.8823, 0.6102, 0.712], ["O", 0.6336, 0.6851, 0.8007], ["O", 0.3849, 0.2438, 0.837], ["O", 0.7434, 0.4785, 0.9363], ["O", 0.3742, 0.058, 0.767], ["O", 0.0248, 0.9248, 0.896], ["Mg", 0.2006, 0.4233, 0.6176], ["O", 0.2991, 0.0205, 0.5847], ["O", 0.6239, 0.0125, 0.7102], ["O", 0.3022, 0.0012, 0.8494], ["Mg", 0.8567, 0.8634, 0.9226], ["Zr", 0.6751, 0.832, 0.8403], ["Mg", 0.6212, 0.3781, 0.9032], ["Zr", 0.2378, 0.7018, 0.7149], ["O", 0.4858, 0.2968, 0.9477], ["O", 0.8488, 0.864, 0.7966], ["O", 0.1249, 0.1143, 0.4736], ["O", 0.6155, 0.9722, 0.8006], ["O", 0.6156, 0.6162, 0.4688], ["O", 0.2556, 0.4507, 0.95], ["Zr", 0.0006, 0.1667, 0.6406], ["Zr", 0.0805, 0.7354, 0.8889], ["O", 0.0567, 0.5258, 0.5007], ["O", 0.7425, 0.2015, 0.4985], ["O", 0.3647, 0.7767, 0.7639], ["O", 0.7383, 0.4466, 0.6535], ["O", 0.1829, 0.3815, 0.8498], ["Zr", 0.9797, 0.747, 0.7588], ["Zr", 0.3429, 0.3486, 0.9046], ["O", 0.3665, 0.8822, 0.4764], ["O", 0.9142, 0.9976, 0.6353], ["O", 0.2246, 0.2107, 0.9041], ["O", 0.0903, 0.706, 0.6743], ["Mg", 0.1873, 0.4606, 0.7888], ["O", 0.6256, 0.1303, 0.9828], ["Zr", 0.9432, 0.9526, 0.5656], ["O", 0.5624, 0.2944, 0.5608], ["Mg", 0.0496, 0.7166, 0.6106], ["O", 0.8706, 0.8592, 0.7136], ["O", 0.6543, 0.6971, 0.7105], ["O", 0.8918, 0.3638, 0.8556], ["Mg", 0.2536, 0.9924, 0.7117], ["O", 0.9796, 0.7593, 0.9512], ["O", 0.1315, 0.6216, 0.9876], ["Mg", 0.1245, 0.0663, 0.9186], ["Zr", 0.8162, 0.3268, 0.6954], ["O", 0.4871, 0.8745, 0.5754], ["O", 0.7477, 0.989, 0.5676], ["O", 0.1785, 0.25, 0.6255], ["Mg", 0.6811, 0.0752, 0.9127], ["O", 0.5897, 0.6419, 0.5932], ["O", 0.0082, 0.5546, 0.8868], ["O", 0.1116, 0.1131, 0.986], ["O", 0.1038, 0.0418, 0.7948], ["Mg", 0.4082, 0.362, 0.535], ["Zr", 0.4796, 0.0746, 0.8288], ["Zr", 0.7975, 0.7459, 0.6711], ["O", 0.2972, 0.7176, 0.5954], ["O", 0.0652, 0.8006, 0.8238], ["Mg", 0.0424, 0.5266, 0.6777], ["O", 0.0819, 0.5444, 0.6042], ["O", 0.52, 0.0151, 0.8916], ["Zr", 0.9534, 0.9824, 0.8356], ["O", 0.3232, 0.4799, 0.5747], ["O", 0.1203, 0.6044, 0.7554], ["O", 0.0292, 0.1142, 0.5747], ["O", 0.7348, 0.7794, 0.5113]]}, "definitions": "The barrier for holes is the channel's valence edge less the insulator's, and that for electrons is the insulator's conduction edge less the channel's. By our own rule, the glass's valence edge passes over one filled level for every 20 anions, which in oxides usually puts it 0.2 to 0.7 eV under the highest, and with nitrogen can put it further. Its conduction edge passes over up to as many empty levels that are spread over fewer than ten atoms.", "run_times": ["r²SCAN and HSE06 on the channel's crystal in our DFT code (8 atoms): 26 s on 16 vCPUs (Intel Xeon).", "melt, quench and vibrations of the glass with PET-MAD, 6 runs (104 atoms): 2,075 to 2,590 s each on 4 vCPUs (AMD EPYC).", "r²SCAN relaxation of the glass in our DFT code, 6 runs (104 atoms): 105 to 315 s each on 16 vCPUs (AMD EPYC, Intel Xeon).", "levels of the glass in our DFT code, once with HSE06 and twice with dielectric-dependent PBE0, 6 runs (104 atoms): 206 to 474 s each on 16 vCPUs (AMD EPYC, Intel Xeon).", "melt and quench of the insulator on the channel with PET-MAD, 10 runs (221 atoms): 810 to 1,587 s each on 16 vCPUs (AMD EPYC, Intel Xeon).", "r²SCAN relaxation of the stack in our DFT code, 10 runs (221 atoms): 81 to 308 s each on 16 vCPUs (AMD EPYC, Intel Xeon)."]}